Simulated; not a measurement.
{"material": "R32 Ni₃S₂(10-11) on Pm-3m ZrIr₃(100)", "family": "joints between two conductors", "design": {"substrate": "ZrIr3", "film": "Ni3S2", "fit": 1}, "method": "One abrupt interface between two stoichiometric slabs in vacuum, at 0 K, with the film strained to the substrate. Indices are on the axes of each space group's standard setting. Each crystal was relaxed beforehand in r²SCAN+rVV10 in VASP. The learned potential PET-MAD ranked its faces and endings, and with D3 chose the arrangement, and but for magnetic metals and some other magnets set the film's thinning and inner displacements and each slab's far face, which DFT holds as they are. r²SCAN+rVV10 in our DFT code (PAW, 480 eV, dipole correction) relaxed up to 6 Å on each side of the interface, and the same atoms of each slab alone, for up to three pairs of endings. The values are those of the pair with the highest work of separation less the cost of its two cuts, which is the potential's less what the bare slabs gain in DFT.", "check_against_measurements": {"summary": "The works were compared with published values for 30 pairs. The 6 pairs of solid elements, whose values rest on estimated surface energies, were 0.27 J/m² off (root mean square), but the 24 of a metal on a carbide, nitride or boride, mostly measured as liquid drops and then raised by 28% (the median by which the solid metals' calculated surface energies exceed their liquids' measured surface tensions), were 1.3 J/m² too high on average, and their differences hardly beat predicting none (1.15 against 1.26 J/m²). The work functions of 41 faces, nearly all of elements, were 0.31 eV off, and 0.11 eV too low on average. Works between other compounds, and the distance, are unchecked. About a fifth of the library was added after this comparison: most of its magnets, ordered alloys and semimetals, every crystal of over 24 atoms, and those with Pr, Nd or a noble gas.", "properties": {"work of separation": {"bar": "missed, with an error in a change of 1.18 J/m², against a bar of 0.45 and 1.44 for predicting no change", "least_change_taken_as_resolved": "1.45 J/m²"}, "contact potential": {"bar": "missed, with an error in a change of 0.41 eV, against a bar of 0.30 and 0.82 for predicting no change", "least_change_taken_as_resolved": "0.45 eV"}}}, "warnings": ["Nothing tests how far the two crystals would react in time, or whether this interface could be grown. Other faces, endings or oxygen contents can give very different values."], "substrate": {"formula": "ZrIr3", "space_group": "Pm-3m", "lattice_lengths_A": [3.943, 3.943, 3.943], "face": "(100)", "cells_in_the_ending": 1, "outer_planes_before_relaxing": "ZrIr, Ir₂ at 2.0 Å", "on_the_relaxed_bare_face": "each element's outermost atom lies at a depth of 0.0 Å for Zr and 0.0 Å for Ir", "bare_work_function_eV": 4.79}, "film": {"formula": "Ni3S2", "space_group": "R32", "lattice_lengths_A": [5.659, 5.659, 7.032], "face": "(10-11)", "cells_in_the_ending": 1, "outer_planes_before_relaxing": "NiS, Ni at 1.0 Å, NiS at 2.0 Å", "on_the_relaxed_bare_face": "each element's outermost atom lies at a depth of 0.0 Å for S and 0.1 Å for Ni", "note": "The lattice lengths are the unstrained crystal's, and the bare levels the strained film's.", "bare_work_function_eV": 4.71}, "fit": "1 cell of Ni₃S₂(10-11) on 1 of ZrIr₃(100), with [01-1-1] along [010], in 15.5 Å² and 27 atoms; the film is strained by −1.5% and −2.4% in the plane and +2.2% along its normal", "values": {"work_of_separation_J_per_m2": 3.48, "shortest_distance_across_A": 2.3, "contact_potential_eV": -0.08}, "standard_errors": {"work_of_separation_J_per_m2": 0.11, "contact_potential_eV": 0.19, "shortest_distance_across_A": 0.02}, "definitions": {"work_of_separation_J_per_m2": "The energy to part the interface into two relaxed slabs, with the film still strained.", "shortest_distance_across_A": "The shortest distance between an atom of the substrate and one of the film.", "contact_potential_eV": "The film's work function less the substrate's, on the bare faces that join.", "standard_errors": "Rough allowances for tied endings, a field in a slab, charge in r²SCAN's bands or a semimetal's gap on the k-mesh. They aren't statistical, and leave out the method's own error."}, "search": ["the learned potential PET-MAD, with D3's dispersion, relaxed 32 placings of 2 pairs of endings, and has a work of separation of 3.59 J/m² for this one", "ZrIr₃ ends, before relaxing and in one cell of its face, in ZrIr, Ir₂ at 2.0 Å", "Ni₃S₂ ends, before relaxing and in one cell of its face, in NiS, Ni at 1.0 Å, NiS at 2.0 Å", "Ni₃S₂ is chiral, and the search may have laid it in either hand"], "other_endings": ["in the same DFT with ZrIr₃ ending in Ir₂, ZrIr at 2.0 Å, which ranks 0.20 J/m² behind: contact potential −0.45 eV and work of separation 3.26 J/m², with a bare work function of 5.16 eV for ZrIr₃ and S–Ir nearest across (its joined cell's furthest atom, of Ni, moved 0.19 Å)", "another pair of endings ties with the first, in this ranking or in the potential's alone, so its values could have come first"], "bonding": "shortest distance across 2.30 Å (S–Ir, the film's atom first); contacts within 1.17 times their covalent radii and 0.7 Å of both atoms' shortest: S–Ir 6.4 per nm² at 2.30 Å, Ni–Ir 6.4 per nm² at 2.54 Å, Ni–Zr 12.9 per nm² at 2.75–3.20 Å, S–Zr 6.4 per nm² at 2.81 Å", "structure": {"cell_A": [[3.943, 0.0, 0.0], [0.0, 3.943, 0.0], [0.0, 0.0, 35.84]], "symbols": "Ir Ir Zr Ir Ir Ir Zr Ir Ir Ir Zr Ir Ni S Ni S Ni Ni S Ni S Ni Ni S Ni S Ni", "substrate_atoms": 12, "positions_from_the_learned_potential_A": [[0.0, 1.97, 6.83], [1.98, 3.94, 6.83], [0.0, 0.0, 8.71], [1.97, 1.97, 8.67], [0.0, 1.97, 10.67], [1.97, 3.94, 10.67], [0.0, 0.0, 12.63], [1.97, 1.97, 12.64], [3.94, 1.97, 14.62], [1.97, 0.0, 14.63], [3.93, 3.94, 16.61], [1.96, 1.98, 16.5], [2.2, 2.18, 28.88], [3.06, 0.2, 29.01], [1.08, 0.15, 27.98], [1.1, 2.13, 26.93], [3.08, 1.11, 26.88], [2.04, 2.16, 24.9], [3.03, 0.18, 24.87], [1.03, 0.17, 23.86], [1.04, 2.17, 22.84], [3.02, 1.19, 22.82], [1.98, 2.25, 20.85], [2.98, 0.26, 20.77], [0.99, 0.23, 19.68], [1.02, 2.23, 18.61], [3.0, 1.36, 18.77]], "relaxed_positions_A": [[0.0, 1.97, 6.83], [1.98, 3.94, 6.83], [0.0, 0.0, 8.71], [1.97, 1.97, 8.67], [0.0, 1.97, 10.67], [1.97, 3.94, 10.67], [0.0, -0.0, 12.63], [1.98, 1.97, 12.61], [3.95, 1.97, 14.64], [1.98, 0.0, 14.64], [3.95, 3.95, 16.59], [1.99, 1.97, 16.49], [2.13, 2.18, 28.88], [2.99, 0.21, 29.01], [1.01, 0.16, 27.98], [1.03, 2.13, 26.93], [3.01, 1.11, 26.88], [1.97, 2.16, 24.9], [2.96, 0.18, 24.87], [0.96, 0.17, 23.86], [0.98, 2.17, 22.83], [2.95, 1.18, 22.82], [1.93, 2.24, 20.83], [2.93, 0.25, 20.77], [0.92, 0.2, 19.65], [0.97, 2.18, 18.55], [2.94, 1.35, 18.76]], "largest_force_eV_per_A": 0.01}, "run_times": ["structure search with the learned potential PET-MAD and D3 (27 atoms): 85 s on 16 vCPUs (Intel Xeon).", "r²SCAN+rVV10 relaxation of a slab in our DFT code, 5 runs (12 to 27 atoms): 32 to 66 s each on 16 vCPUs (AMD EPYC).", "r²SCAN+rVV10 single point of a slab in our DFT code, 5 runs (12 to 27 atoms): 9 to 32 s each on 16 vCPUs (AMD EPYC)."]}